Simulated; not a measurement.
{"formula": "BiCrSnO6", "space_group": "P4_2nm", "property": "refractive index and optical absorption", "method": {"name": "r²SCAN+U by independent particles, moved to HSE06's gap, without excitons, local fields, phonons or spin–orbit coupling", "program": "dft", "known_error": "We have no test on magnets, and in our tests on 54 other crystals with direct gaps over 1.2 eV, it missed the refractive index measured below the gap by 3% on average."}, "notes": ["The onsets share the error of HSE06's gap. In our tests on 44 magnetic insulators of 3d metals, HSE06 missed the measured gap, mostly an edge of absorption, by 0.7 eV on average, and was usually too wide.", "The remaining notes are on the crystal's structure and ground state.", "In our tests on oxides, the gap in r²SCAN with a U missed measured ones by 0.5 eV on average, and was about as often too wide as too narrow.", "r²SCAN+U can choose the wrong magnetic order, or give one to a crystal that really has none."], "caution": "Some of these results are doubtful; see the notes after them.", "structure": {"cell": {"a": 4.735, "c": 9.557}, "sites": [["Bi", "2a", 0, 0, 0], ["Cr", "2a", 0, 0, 0.3334], ["Sn", "2a", 0, 0, 0.6674], ["O", "4c", 0.1861, 0.1861, 0.4964], ["O", "4c", 0.1921, 0.1921, 0.1744], ["O", "4c", 0.2016, 0.2016, 0.8306]], "relaxed_in": "r²SCAN+U (U = 1 eV on Cr)", "starting_structure": "a calculated one from the Alexandria database"}, "values": {"refractive_index_at_long_wavelengths": 2.22, "electronic_permittivity": 4.94, "refractive_index_at_589_nm": 2.35, "refractive_index_at_589_nm_by_polarisation": {"across c": 2.3, "along c": 2.45}, "birefringence_at_long_wavelengths": 0.155, "birefringence_at_589_nm": 0.151, "abbe_number": null, "onset_of_direct_absorption_at_1_per_μm_eV": 2.68, "onset_above_band_gap_eV": 0.79, "onset_of_direct_absorption_at_10_per_μm_eV": 3.5, "direct_absorption_at_589_nm_per_μm": 0.098, "efficiency_of_an_ideal_solar_cell_0.5_μm_thick_by_direct_absorption_percent": 9.5}, "ground_state": {"method": "r²SCAN+U", "program": "dft", "energy_above_hull_meV_per_atom": 82, "magnetic_order": "antiferromagnetic"}, "notes_on_the_results": {"notes": ["Every transition is moved up by 1.21 eV, which makes the least direct gap 1.88 eV, as in HSE06. That is also its band gap.", "The transition across r²SCAN+U's least direct gap is forbidden or nearly so: its Kane energy 2|p|²/m is under 0.01 eV. The first transition at that point whose mean Kane energy is 1 eV or more lies 1.29 eV higher.", "Direct absorption that is under 1 per μm, but can still matter in a thick piece, begins at the least direct gap of 1.88 eV.", "Some polarisation reaches 1 per μm at 2.62 eV, and at 2.78 eV all of them do, a spread of 0.16 eV. By axis, it is first reached at 2.62 eV across c and 2.78 eV along c.", "Up to 9 eV, the mean ε₂, smoothed, has peaks of 3.4 at 4.1 eV and 5.7 at 7.4 eV.", "Light of 589 nm lies above the direct gap, so the index there is the real part of a complex one, which we haven't tested and which can change fast with the wavelength. The mean index rises by 0.1218 from 656 to 486 nm, for an Abbe number of 11.1, which doesn't count, since the crystal absorbs at or near those wavelengths.", "Sunlight (AM1.5G) offers 17.4 mA/cm² above the band gap of 1.88 eV, of which a film 500 nm thick on a mirror, with no reflection at its front, absorbs 6.6. With only the radiative loss of a perfect absorber with that gap, a film's efficiency would be 9.5%. That is as uncertain as the absorption near the edge.", "The shift exceeds the gap that it corrects, so the strength of the absorption near the edge is uncertain. Where that absorption is strong, the index is uncertain too, even at long wavelengths. In a magnet one shift for all transitions is crude, and those within an ion's own shell, which colour many such crystals, are missing. If p, d or f levels of Bi form a band edge, spin–orbit coupling mixes them, which can brighten a weak or forbidden transition, though not one that parity forbids, and can shrink the spread between polarisations.", "The remaining notes are on the crystal's structure and ground state.", "The ground state's band edges weren't searched for again with spin–orbit coupling, so its gap with that may be too wide."]}, "run_times": {"this_property": ["HSE06 single point with band energies (36 atoms, 3×3×3 k-mesh, bands at 4 k-points, spin-polarised): 1.9 min on 32 vCPUs (AMD EPYC).", "r²SCAN+U single point with independent-particle optics, 2 runs (36 atoms, 100 k-points, spin-polarised): 54 s (1 k-point for the optics, 65 empty bands) and 24 min (117 empty bands) on 16 vCPUs (AMD EPYC).", "Together these used 7.5 vCPU-hours."]}}